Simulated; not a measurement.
{"formula": "Ag2TeO5", "space_group": "Cc", "property": "band gap", "method": {"name": "HSE06, without phonons or spin–orbit coupling, but for the values that name the coupling", "program": "dft", "known_error": "In our one test on a compound with trivalent Cu, Ag or Au, the mixed-valent AgO, HSE06's gap was a few tenths of an eV narrower than the measured one, though it often overstates other metals' gaps between d levels."}, "notes": ["The change that spin–orbit coupling makes to the gap is from HSE06 made self-consistent with it.", "Coordinates of k are in the reciprocal axes of the conventional cell."], "structure": {"cell": {"a": 11.803, "b": 5.994, "c": 7.275, "beta": 122.44}, "sites": [["Ag", "4a", 0, 0.0515, 0], ["Ag", "4a", 0.18, 0.4307, 0.4738], ["Te", "4a", 0.3613, 0.003, 0.3505], ["O", "4a", 0.0461, 0.3801, 0.0425], ["O", "4a", 0.1825, 0.0998, 0.6638], ["O", "4a", 0.3148, 0.3118, 0.3666], ["O", "4a", 0.3647, 0.1193, 0.0995], ["O", "4a", 0.4353, 0.2642, 0.8248]], "relaxed_in": "r²SCAN", "starting_structure": "a calculated one from the Alexandria database"}, "values": {"band_gap_eV": 1.29, "gap_type": "direct", "valence_top_at": "Γ", "conduction_bottom_at": "Γ", "least_direct_gap_eV": 1.29, "band_gap_with_spin_orbit_eV": 1.26, "gap_type_with_spin_orbit": "indirect, but nearly direct", "least_direct_gap_with_spin_orbit_eV": 1.29}, "ground_state": {"method": "r²SCAN", "program": "dft", "energy_above_hull_meV_per_atom": 41, "band_gap_eV": 0.57, "band_gap_with_spin_orbit_eV": 0.55, "magnetic_order": "none"}, "notes_on_the_results": {"notes": ["The valence bands are as high at a point near k = (0.04, 0.12, 0.12), to within 0.01 eV.", "In hindsight, the test on AgO probably shows no error of HSE06's."]}, "run_times": {"this_property": ["HSE06 single point with band energies, 2 runs (16 atoms): 33 s (3×3×3 k-mesh, bands at 2 k-points) and 80 s (75 k-points, bands at 6 k-points) on 16 vCPUs (AMD EPYC).", "HSE06+SOC single point with band energies (16 atoms, 3×3×3 k-mesh, bands at 2 k-points): 2.9 min on 32 vCPUs (AMD EPYC).", "Together these used 2.0 vCPU-hours."]}}